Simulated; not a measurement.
{"series": "Sb adatoms on metals' bcc (110) faces", "what_changes": "the substrate's metal", "about": "These values are gathered from the members' own records, and the series may have further members that aren't given here. A pair of members is compared in the methods that have both. The methods disagree on it if two put it in opposite orders, each by more than any stated margin, and it's otherwise too close to tell if one is within that margin. Signs are counted likewise. A percentage is null where the mean size is within the margin. Agreement between methods doesn't show that they're right.", "quantities": [{"quantity": "barrier for hopping, in the easiest direction, in eV", "methods_and_checks": ["Plane-wave PAW in the DFT code. Sites and paths were searched on a learned potential that was corrected to each member's first method, and were converged in every semilocal one, while any hybrid's values are single points. A barrier for hopping is the highest saddle on the lowest route that was found from the adatom's lowest site to a copy of it, less that site's energy. On flat faces, mostly of metals, r²SCAN+rVV10's barriers have a median error of 26% against 87 measurements, which misses our mark of 20%."], "members": [{"member": "V(110)", "note": "Its own record lists a doubt.", "PBEsol": 0.144, "r²SCAN+rVV10": 0.211, "RPBE": 0.17}, {"member": "Fe(110)", "RPBE": 0.255, "r²SCAN+rVV10": 0.307}, {"member": "Nb(110)", "r²SCAN+rVV10": 0.376, "PBEsol": 0.408, "RPBE": 0.36}, {"member": "Mo(110)", "r²SCAN+rVV10": 0.617, "PBEsol": 0.594, "RPBE": 0.544}, {"member": "Ta(110)", "r²SCAN+rVV10": 0.466, "PBEsol": 0.467, "RPBE": 0.435}, {"member": "W(110)", "r²SCAN+rVV10": 0.683, "PBEsol": 0.655, "RPBE": 0.597}], "agreement": {"margin": 0.02, "RPBE against r²SCAN+rVV10": {"on_each_member's_sign": {"agree": 6, "disagree": 0}, "on_each_pair's_order": {"agree": 15, "disagree": 0}, "mean_difference": -0.0498, "mean_absolute_difference_as_percent_of_the_mean_size": 11.2, "mean_absolute_difference_in_changes_between_members_as_percent_of_their_mean_size": 14.4}, "PBEsol against r²SCAN+rVV10": {"on_each_member's_sign": {"agree": 5, "disagree": 0}, "on_each_pair's_order": {"agree": 10, "disagree": 0}, "mean_difference": -0.017, "mean_absolute_difference_as_percent_of_the_mean_size": 6.4, "mean_absolute_difference_in_changes_between_members_as_percent_of_their_mean_size": 19.2}}}, {"quantity": "adsorption energy, in eV", "methods_and_checks": ["Plane-wave PAW in the DFT code. Sites and paths were searched on a learned potential that was corrected to each member's first method, and were converged in every semilocal one, while any hybrid's values are single points. An adsorption energy is from the clean slab and the free atom, and is negative where the atom binds. Against 26 measured adsorption energies of metal atoms, nearly all on metals, r²SCAN+rVV10's median error is 26% (0.53 eV; always guessing the measured median gives 15%), and it binds too strongly in 21. That misses our mark of 10%."], "members": [{"member": "V(110)", "note": "Its own record lists a doubt.", "PBEsol": -4.711, "r²SCAN+rVV10": -4.397, "RPBE": -3.903}, {"member": "Fe(110)", "RPBE": -3.76, "r²SCAN+rVV10": -4.48}, {"member": "Nb(110)", "r²SCAN+rVV10": -4.577, "PBEsol": -4.696, "RPBE": -3.87}, {"member": "Mo(110)", "r²SCAN+rVV10": -4.87, "PBEsol": -5.029, "RPBE": -4.126}, {"member": "Ta(110)", "r²SCAN+rVV10": -4.797, "PBEsol": -4.89, "RPBE": -4.058}, {"member": "W(110)", "r²SCAN+rVV10": -5.041, "PBEsol": -5.155, "RPBE": -4.27}], "agreement": {"margin": 0.02, "all methods": {"on_each_member's_sign": {"agree": 6, "disagree": 0}, "on_each_pair's_order": {"agree": 13, "disagree": 2}}, "RPBE against r²SCAN+rVV10": {"on_each_member's_sign": {"agree": 6, "disagree": 0}, "on_each_pair's_order": {"agree": 13, "disagree": 2}, "mean_difference": 0.696, "mean_absolute_difference_as_percent_of_the_mean_size": 14.8, "mean_absolute_difference_in_changes_between_members_as_percent_of_their_mean_size": 32.9}, "PBEsol against r²SCAN+rVV10": {"on_each_member's_sign": {"agree": 5, "disagree": 0}, "on_each_pair's_order": {"agree": 9, "disagree": 0, "too_close_to_tell": 1}, "mean_difference": -0.16, "mean_absolute_difference_as_percent_of_the_mean_size": 3.4, "mean_absolute_difference_in_changes_between_members_as_percent_of_their_mean_size": 30.8}}}]}